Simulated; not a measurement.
{"formula": "Ni9RuAl2", "space_group": "P4/mmm", "property": "magnetic moments under pressure", "method": {"name": "r²SCAN, from cells of slightly less and more volume with the shape and atoms relaxed, at 0 K", "program": "dft", "known_error": "In our tests of r²SCAN on three strongly magnetic metals, the net moment's fall with pressure was within 12% of the measured one in two of them, but three times too small in YFe₂, and in 29 crystals whose d ln m/d ln V was 1 or more, another meta-GGA found no magnetic order in half, and typically differed by a factor of two in the rest."}, "notes": ["The remaining notes are on the crystal's structure and ground state.", "r²SCAN can give a metal moments that are too large, or that the real one lacks, and can choose the wrong order."], "caution": "The crystal's structure or ground state is in some doubt; see the notes after the results.", "structure": {"cell": {"a": 3.558, "c": 10.596}, "sites": [["Ni", "1a", 0, 0, 0], ["Ni", "2e", 0, 0.5, 0.5], ["Ni", "2g", 0, 0, 0.3347], ["Ni", "4i", 0, 0.5, 0.1691], ["Ru", "1c", 0.5, 0.5, 0], ["Al", "2h", 0.5, 0.5, 0.3369]], "relaxed_in": "r²SCAN", "starting_structure": "a calculated one, made by putting other elements into a structure from the Materials Project or the Crystallography Open Database and relaxing it with the learned potential PET-OMat"}, "values": {"log_moment_slope_with_log_volume": 1.3, "hydrostatic_bulk_modulus_GPa": 207}, "ground_state": {"method": "r²SCAN", "program": "dft", "energy_above_hull_meV_per_atom": 36, "magnetic_order": "ferromagnetic"}, "notes_on_the_results": {"notes": ["With 2% less and more volume (steps of 0.02 in ln V), and the shape and atoms relaxed, in the same magnetic order, the pressure changes by +4.33 and −3.95 GPa, which is a bulk modulus of 207 GPa. Each 1% of volume changes a by 0.32% and c by 0.35%.", "The integral of the spin density's size, which is 0.63 μB per atom, changes by −2.71% when squeezed and by +2.47% when stretched, so d ln m/d ln V is 1.30. The net moment changes by −0.134 and +0.119 μB per formula unit.", "The remaining notes are on the crystal's structure and ground state.", "The ground state leaves out spin–orbit coupling, which is strong on Ru, and can change or remove the moments, and with them the order and any gap."]}, "run_times": {"this_property": ["r²SCAN relaxation in a fixed cell, 7 runs (12 atoms, 726 k-points, spin-polarised): from 22 s (1 step) to 69 s (3 steps) on 16 vCPUs (Intel Xeon), summing to 4.5 min."]}}